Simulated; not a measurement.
{"formula": "La3P2S", "space_group": "P-3m1", "property": "relaxed structure and formation energy", "method": {"name": "r²SCAN+rVV10", "program": "dft"}, "notes": ["A learned potential took the relaxation's first steps, and DFT finished it. No distortion of lower symmetry was looked for, except any that an order of spins or orbitals brings, so the crystal may be unstable against one.", "The hull is built from a list of measured and predicted phases of these elements, in the same method. Most of those were relaxed by a learned potential and then loosely by DFT, which in a few left the potential's cell as it was.", "The states at the Fermi level are averaged over about 0.1 eV.", "A label such as La1 counts that element's sites, in the structure's order.", "The formation energy is relative to double hcp La, black P (measured enthalpies usually start from red P or else from white P, which lies higher) and orthorhombic S₈."], "values": {"formation_energy_eV_per_atom": -2.084, "energy_above_hull_meV_per_atom": 10, "cohesive_energy_eV_per_atom": 5.89, "band_gap_eV": 0.0, "states_at_fermi_level_per_eV_per_atom": 0.28, "unenhanced_sommerfeld_coefficient_mJ_per_K2_per_mol_of_atoms": 0.67, "density_g_per_cm3": 5.26, "volume_Å3_per_atom": 26.88, "magnetic_order": "none", "dimensions_of_bonding": 3, "is_polar": false, "nearest_neighbours_Å": {"La–P": 2.94, "La–S": 3.02}, "neighbours": {"La1": "6 P at 3.02 Å [LaP₆ octahedron]", "La2": "3 P at 2.94 Å and 3 S at 3.02 Å [LaP₃S₃ octahedron]", "P": "6 La (3 at 2.94 and 3 at 3.02 Å)", "S": "6 La at 3.02 Å"}, "lowest_mixture_of_other_formulas": [{"formula": "La4P3S", "space_group": "Cmmm", "share_of_atoms": 0.667, "formation_energy_eV_per_atom": -2.03, "structure_is_from": "Alexandria"}, {"formula": "La2PS", "space_group": "R-3m", "share_of_atoms": 0.333, "formation_energy_eV_per_atom": -2.199, "structure_is_by_analogy": true}], "energy_above_that_mixture_meV_per_atom": 3}, "structure": {"cell": {"a": 4.237, "c": 10.374}, "sites": [["La", "1a", 0, 0, 0], ["La", "2d", "1/3", "2/3", 0.3288], ["P", "2d", "1/3", "2/3", 0.8291], ["S", "1b", 0, 0, 0.5]], "relaxed_in": "r²SCAN+rVV10", "before_relaxation": {"source": "a calculated one from the Open Quantum Materials Database", "space_group": "P-3m1", "cell": {"a": 4.242, "c": 10.348}, "sites": [["La", "1a", 0, 0, 0], ["La", "2d", "1/3", "2/3", 0.3289], ["P", "2d", "1/3", "2/3", 0.8292], ["S", "1b", 0, 0, 0.5]]}}, "notes_on_the_results": {"notes": ["Through its 6 P, La1 shares edges with 12 La, and corners with 6 La (La–P–La 178°). Through its 3 P and 3 S, La2 shares edges with 12 La, and corners with 6 La (La–P/S–La 178 to 180°).", "The crystal lies 10 meV per atom above another structure of this formula, one from Alexandria in space group Immm. That structure has a formation energy of −2.094 eV per atom and 26.8 Å³ per atom, and is listed with 6 atoms in its primitive cell. On its own mesh of k-points, that structure's gap is zero in r²SCAN+rVV10.", "No lower state came from starting with parallel spins."], "on_the_method": {"known_error": "On compounds with a large volume per atom in our tests, it missed measured formation enthalpies by 0.06 eV per atom and volumes by 1.7% on average. Its competing phases and elements may have used any of our builds. Put on one zero, their energies agreed within 0.13 meV per atom in nine of ten, but about one magnetic run in fifty ended in another state."}}, "run_times": {"relaxation_and_ground_state": ["The learned potential PET-MAD, first guess at the structure, which DFT may not use (6 atoms): 11 s on 4 vCPUs (AMD EPYC).", "r²SCAN+rVV10 single point, 5 runs (6 atoms): from 8 s (243 k-points, light settings) to 16 s (576 k-points) on 4 vCPUs (Intel Xeon), summing to 61 s.", "r²SCAN+rVV10 relaxation (6 atoms, 243 k-points, 4 steps): 5 s on 16 vCPUs (Intel Xeon).", "r²SCAN+rVV10 single point with band energies (6 atoms, 243 k-points, bands at 192 k-points): 5 s on 16 vCPUs (AMD EPYC).", "Together these used 7.5 vCPU-minutes."]}}